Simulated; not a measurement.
{"formula": "TlH2I3", "space_group": "C2/c", "property": "electric field gradients and quadrupole couplings", "method": {"name": "r²SCAN+rVV10", "program": "dft", "known_error": "In our tests on 74 crystals, 83 quadrupole couplings of various elements lay typically 10% from the measured ones, and within 25% four times in five, though small ones can be far off."}, "notes": ["The gradients are for atoms at rest. Vzz is the tensor's principal value of largest size. A coupling is the size of eQVzz/h, for the isotope's tabulated quadrupole moment Q (Stone, IAEA, INDC(NDS)-0833, 2021). A site's number counts its element's sites in the structure's order.", "Spin–orbit coupling is left out, which can move the gradients at and beside Tl and I. In our tests it moved some heavy elements' by next to nothing, and Bi's in Bi₂Se₃ by over half.", "We haven't compared a gradient at Tl with measurement, so the known error doesn't cover it.", "Our tests had no ²H.", "The remaining notes are on the crystal's structure and ground state.", "Without spin–orbit coupling, the gap in r²SCAN+rVV10 of a halide of Tl or Pb is typically about 10% too narrow.", "With spin–orbit coupling a gap in r²SCAN+rVV10 is usually too narrow, so it needn't be nearer the real one than the gap without."], "caution": "Some of these results are doubtful; see the notes after them.", "values": {"sites": {"Tl": {"Vzz_1e21_V_per_m2": 8.52, "asymmetry": 0.65}, "H": {"Vzz_1e21_V_per_m2": 0.75, "asymmetry": 0.03, "isotope": "2H", "quadrupole_coupling_size_MHz": 0.052, "highest_NQR_line_MHz": 0.039}, "I1": {"Vzz_1e21_V_per_m2": -24.0, "asymmetry": 0.81, "Vzz_axis": "at 85° to the line to its nearest atom, an H", "isotope": "127I", "quadrupole_coupling_size_MHz": 400, "highest_NQR_line_MHz": 109}, "I2": {"Vzz_1e21_V_per_m2": 63.5, "asymmetry": 0.18, "Vzz_axis": "towards a neighbouring H", "isotope": "127I", "quadrupole_coupling_size_MHz": 1057, "highest_NQR_line_MHz": 315}}}, "structure": {"cell": {"a": 11.72, "b": 9.292, "c": 8.084, "beta": 122.33}, "sites": [["Tl", "4e", 0, 0.1487, 0.25], ["H", "8f", 0.1245, 0.4044, 0.7874], ["I", "4e", 0, 0.7799, 0.25], ["I", "8f", 0.211, 0.447, 0.2793]], "relaxed_in": "r²SCAN+rVV10", "starting_structure": "a calculated one from the Alexandria database"}, "ground_state": {"method": "r²SCAN+rVV10", "program": "dft", "energy_above_hull_meV_per_atom": 61, "magnetic_order": "none"}, "notes_on_the_results": {"notes": ["By Löwdin's projections, I1's p orbital along the axis of Vzz holds 1.90 electrons, and the two across it 1.69 each on average; I2's p orbital along the axis of Vzz holds 1.36 electrons, and the two across it 1.88 each on average. These counts move charge from anions to cations, so they compare only between sites with like neighbours, and to about 0.03 electron. In our tests such counts followed large changes of a gradient, but not always those of about 10%.", "Where the asymmetry is near 1, Vzz's sign and axis say little.", "The remaining notes are on the crystal's structure and ground state.", "The crystal's relaxation moved far from the starting structure."]}, "run_times": {"this_property": ["r²SCAN+rVV10 single point with electric field gradients (12 atoms, 120 k-points): 11 s on 16 vCPUs (Intel Xeon).", "r²SCAN+rVV10 single point (12 atoms, 120 k-points): 20 s on 16 vCPUs (Intel Xeon).", "Together these used 8.3 vCPU-minutes."]}}